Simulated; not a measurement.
{"formula": "La2Zn", "space_group": "Cmcm", "property": "optical response and colour of a metal", "method": {"name": "r²SCAN", "program": "dft", "known_error": "In our tests on 21 metals, its reflectance near 633 nm missed the measured one by 4 percentage points in the median, but by 19 to 28 in copper, TiN and AuAl₂, and in an earlier test by 38 in VN."}, "notes": ["The spectrum is that of independent particles, without local fields or spin–orbit coupling. The free electrons' damping isn't calculated, but taken as 0.1 eV. The transitions between bands are smeared by 0.1 eV, and their lifetimes, which would smooth peaks and dips, are left out.", "A reflectance is a flat surface's at normal incidence, and the colour is that of its mirror reflection in daylight. They and ε are means over polarisations. The film is free-standing and has that mean ε, and the sunlight is AM1.5G. The sphere is far smaller than the wavelength, and a value for a range is a mean over photon energy.", "r²SCAN misplaces the f levels of La, so the transitions from or to them are unreliable.", "The lowest plasmon is taken as the first energy at which ε₁ rises through zero with an ε₂ under 2, or under 5 if that zero is sharp. The strongest peak of energy loss can lie far higher. Over 8 eV ε₁ often grazes zero, so the plasmon can be many eV wide, and another zero could have counted. Its energy hasn't been tested against measurement."], "structure": {"cell": {"a": 3.84, "b": 17.402, "c": 5.434}, "sites": [["La", "4c", 0, 0.0738, 0.25], ["La", "4c", 0, 0.7797, 0.25], ["Zn", "4c", 0, 0.4256, 0.25]], "relaxed_in": "r²SCAN", "starting_structure": "a calculated one from the Alexandria database"}, "values": {"unscreened_plasma_energy_of_free_electrons_eV": 3.0, "least_unscreened_plasma_energy_over_polarisations_eV": 2.65, "polarisation_of_plasmon_and_onset": "along c", "lowest_plasmon_eV": 11.24, "interband_onset_eV": null, "reflectance_percent": {"450 nm": 65, "550 nm": 68, "633 nm": 68, "650 nm": 68}, "permittivity_at_633_nm": {"ε1": -13, "ε2": 25}, "interband_ε2": {"0.5 eV": 85, "0.75 eV": 60, "1 eV": 39, "1.25 eV": 38, "1.5 eV": 35, "2 eV": 23, "3 eV": 8.4, "5 eV": 4.6}, "plasmonic_quality_−ε1/ε2_at_633_nm": 0.52, "colour_CIELAB": {"L*": 86, "a*": -1, "b*": 3, "C*": 3}, "sunlight_absorbed_by_an_opaque_piece_percent": 34, "daylight_through_a_10_nm_film_percent": 21, "width_of_hyperbolic_range_eV": 0.0, "absorption_of_a_small_sphere_in_water_um2_per_um3": {"400 to 700 nm": 17, "700 to 1350 nm": 4.0}, "mean_interband_ε2_from_800_to_2500_nm": 48}, "ground_state": {"method": "r²SCAN", "program": "dft", "energy_above_hull_meV_per_atom": 24, "magnetic_order": "none"}, "notes_on_the_results": {"notes": ["The free electrons' plasma energy is 3.00 eV (3.1 along a, 2.6 along b and 3.2 along c). The plasmon is given for light polarised along c, where the crystal conducts best. With the transitions between bands, the lowest plasmon lies at 11.24 eV, where that polarisation's ε₁ rises through zero and ε₂, with the free electrons' part, is 0.42.", "For light polarised along c, the ε₂ of the transitions between bands is already over 1 at 0.3 eV, the lowest energy that is looked at, so no onset is given. A clear window, in which it stays under 1 just above the plasmon, is looked for only where the plasmon lies under 5 eV.", "At 633 nm, depending on the polarisation, it reflects 69% along a, 67% along b and 69% along c, a contrast of 2 points.", "The absorption of a small sphere of it in water has no strong, clear peak between 0.5 and 5 eV, but rises to 110 μm² per μm³ by 5 eV. The sphere's plasmon needs ε₁ near −3.5 and a small ε₂.", "From 0.97 eV to 1.33 eV, ε₁ is negative for one polarisation and positive for another, and that is the widest of several such stretches. But to count as hyperbolic it has to be larger in size than ε₂ in both, and no such range is 0.05 eV wide. Within that stretch it comes nearest at 1.07 eV, where ε is 4.5 + 39i along a, −4.8 + 39i along b and −3.4 + 38i along c.", "The remaining notes are on the crystal's structure and ground state.", "The crystal lies 24 meV per atom above another structure of this formula, one built by analogy with a form of La₂Mg, in space group I4/mmm."]}, "run_times": {"this_property": ["r²SCAN single point with independent-particle optics (6 atoms, 360 k-points, 180-point k-mesh for the optics, 134 bands, k·p interpolation between the k-points): 95 s on 4 vCPUs (Intel Xeon)."]}}